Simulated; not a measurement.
{"formula": "ScMoGe", "space_group": "P4/nmm", "property": "orbital make-up of the electronic states", "method": {"name": "r²SCAN, with Löwdin's projections of the states", "program": "our DFT code", "known_error": "In our tests on 61 crystals, our DFT code and VASP agreed within 0.05 eV on a centre and 1 point on a share nine times in ten, but another choice of orbitals often changes a share by 10 to 60% of itself, and typically moves a centre by 0.1 eV, or by 0.3 for an early metal's d and 0.7 for a metal's p."}, "notes": ["Our DFT code projects the states on free atoms' orbitals, made orthogonal by Löwdin's method, and our own script averages over energy, so counts and shares are approximate.", "A shell's centre is the mean energy of the middle 80% of its filled states, over all its element's atoms, and its marks are the means around their 10% and 90% points. Its count includes its share of the bonds, so a formally empty shell has one too.", "Energies are from the Fermi level, and states are counted down to −17 eV. A shell may have gaps between its marks, so its centre is a mean and needn't be a level. Weight in a distant band can pull a mark far out, and the centre too.", "Densities of states are of both spins, and are converged to about 5%, except beside narrow peaks and in dips. Those at the Fermi level are averaged over about 0.1 eV, so beside a steep edge they take in its tail.", "The rest of the states lies in shells that aren't named, such as most elements' outer s, or in no orbital, as between the atoms. Most metals' empty p shells aren't projected on, so their neighbours' counts and shares take in part of that weight.", "The d shell of Sc is wide enough to take in part of the neighbours' states, so its weight in the filled states and at the Fermi level can be too high."], "caution": "The crystal's structure or ground state is in some doubt; see the notes after the results.", "values": {"filled_shells": {"Sc 3d": {"electrons_per_atom": 1.9, "centre_eV": -1.6, "lower_mark_eV": -5.5, "upper_mark_eV": -0.1}, "Mo 4d": {"electrons_per_atom": 5.3, "centre_eV": -2.74, "lower_mark_eV": -5.2, "upper_mark_eV": -0.8}, "Ge 4s": {"electrons_per_atom": 1.4, "centre_eV": -9.25, "lower_mark_eV": -10.0, "upper_mark_eV": -6.0}, "Ge 4p": {"electrons_per_atom": 3.1, "centre_eV": -3.1, "lower_mark_eV": -4.9, "upper_mark_eV": -1.3}}, "states_at_the_fermi_level_per_eV_per_atom": 0.73, "mean_states_per_eV_per_atom_in_ranges_from_the_fermi_level": {"−1.5 to 0 eV": 0.5, "−0.3 to 0 eV": 1.08, "0 to 0.3 eV": 0.43, "0 to 1.5 eV": 0.78}, "shares_at_the_fermi_level_percent": {"Sc 3d": 54, "Mo 4d": 32, "Ge 4p": 6, "Ge 4s": 1, "the rest": 7}, "states_at_the_fermi_level_per_eV_per_atom_of_its_element": {"Sc 3d": 1.19, "Mo 4d": 0.7, "Ge 4s": 0.021, "Ge 4p": 0.14}}, "structure": {"origin_choice": 2, "cell": {"a": 3.799, "c": 7.346}, "sites": [["Sc", "2c", 0.25, 0.25, 0.3555], ["Mo", "2a", 0.75, 0.25, 0], ["Ge", "2c", 0.25, 0.25, 0.7404]], "relaxed_in": "r²SCAN", "starting_structure": "a calculated one from the Alexandria database"}, "ground_state": {"method": "r²SCAN", "program": "our DFT code", "energy_above_hull_meV_per_atom": 52, "magnetic_order": "none"}, "notes_on_the_results": {"notes": ["Within 1.5 eV of the Fermi level the density of states, per eV and atom and averaged over about 0.1 eV, is highest (1.31) at +1.00 eV. It stays above half of that from +0.58 to +1.43 eV. Within 1.5 eV of the Fermi level it is lowest (0.19) at −0.75 eV.", "The remaining notes are on the crystal's structure and ground state.", "The crystal lies 52 meV per atom above another structure of this formula, one from OQMD in space group Pnma."]}, "run_times": {"this_property": ["Our DFT code, r²SCAN single point with density of states (6 atoms, 405 k-points, 2,601-point k-mesh for the density of states): 53 s on 4 vCPUs (Intel Xeon)."]}}